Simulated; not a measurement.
{"formula": "Zr5Sb", "space_group": "C2/m", "property": "Bader charges", "method": {"name": "r²SCAN, with Bader's analysis of the density", "program": "our DFT code", "known_error": "In our tests on over 100 crystals, our DFT code's and VASP's mean charges of an element differed by 0.01 e in the median, and by about 0.3 e at most, in perchlorates, where our DFT code's match a calculation with all the electrons."}, "notes": ["Sites are numbered by element in the order of the structure's list, and are given only where an element's atoms differ by 0.05 e or more.", "A Bader charge is not an oxidation state: in a salt it's usually smaller, and in an alloy it also counts how the atoms share the space.", "Our own script averages the atoms' charges, and gives any maximum of the density on a bond between two like atoms of a non-metal or metalloid to those atoms.", "Electrons between the atoms, as in an electride, count as an atom's unless the density has a maximum there.", "The values leave out spin–orbit coupling."], "values": {"mean_charges_e": {"Zr": 0.31, "Sb": -1.55}, "charges_of_unlike_sites_e": {"Zr1": 0.38, "Zr2": 0.39, "Zr3": 0.2}, "mean_basin_volumes_Å3": {"Zr": 21.1, "Sb": 30.8}}, "structure": {"cell": {"a": 10.484, "b": 4.117, "c": 6.641, "beta": 107.69}, "sites": [["Zr", "2a", 0, 0, 0], ["Zr", "4i", 0.3313, 0, 0.6642], ["Zr", "4i", 0.3344, 0, 0.1642], ["Sb", "2c", 0, 0, 0.5]], "relaxed_in": "r²SCAN", "starting_structure": "a calculated one from the Alexandria database"}, "ground_state": {"method": "r²SCAN", "program": "our DFT code", "energy_above_hull_meV_per_atom": 92, "magnetic_order": "none"}, "run_times": {"this_property": ["Our DFT code, r²SCAN single point with Bader charges (6 atoms, 672 k-points): 35 s on 4 vCPUs (Intel Xeon)."]}}